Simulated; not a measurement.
{"formula": "CoF2", "space_group": "P4_2/mnm", "property": "the elastic constants, and the bulk, shear and Young's moduli", "method": {"name": "small strains, starting from the crystal as relaxed in r²SCAN+D4", "program": "our DFT code", "run_in": "r²SCAN+D4", "as_run": ["Our DFT code strained the relaxed crystal, in r²SCAN+D4."], "in_general": "The cell is strained slightly along each independent direction, its atoms are relaxed, and the elastic constants are read from the stresses, in the ground state's own method and magnetic order. The moduli are Hill's means for a dense polycrystal at 0 K. They say how a perfect crystal gives at first, and nothing of when it yields or breaks. Our DFT code, VASP or ABINIT gives the forces and stresses, and our own scripts fit the constants to them. Outside our DFT code they also relax the atoms, and they correct VASP's stress for its cutoff."}, "notes": ["Our DFT code strained the relaxed crystal, in r²SCAN+D4."], "caution": "Some of these results are doubtful; see the notes after them.", "structure": {"cell": {"a": 4.652, "c": 3.182}, "sites": [["Co", "2a", 0, 0, 0], ["F", "4f", 0.3038, 0.3038, 0]], "relaxed_in": "r²SCAN+D4", "starting_structure": "a measured one from the Crystallography Open Database"}, "values": {"bulk_modulus_in_GPa": 121, "shear_modulus_in_GPa": 35, "Young's_modulus_in_GPa": 95}, "notes_on_the_results": {"notes": ["Elastic constants in GPa (atoms relaxed under strains of about 1%, x along a and y in the plane of a and b): C₁₁ = 132, C₁₂ = 115, C₁₃ = 98.9, C₃₃ = 212, C₄₄ = 37.5, C₆₆ = 93.4.", "A polycrystal, by Hill's mean: bulk modulus 121 GPa, shear modulus 34.6 GPa, Young's modulus 94.8 GPa, Poisson's ratio 0.37. The crystal is so anisotropic that the mean is only a rough guide, since Reuss's and Voigt's bounds put the shear modulus between 24.7 and 44.6 GPa.", "A scan of these strained cells with the program dftd4 found no sharp step in D4."]}, "run_times": {"this_calculation": ["Our DFT code, r²SCAN+D4 relaxation in a fixed cell for the elastic constants, 2 runs (6 atoms, 250 k-points, spin-polarised, 3 steps): 23 s each on 16 vCPUs (AMD EPYC).", "Our DFT code, r²SCAN+D4 relaxation in a fixed cell for the elastic constants, 3 runs (6 atoms, 250 k-points, spin-polarised): from 12 s (1 step) to 26 s (4 steps) on 4 vCPUs (AMD EPYC), summing to 61 s.", "dftd4, D4 dispersion coefficients under strain (6 atoms): 1 s on 4 vCPUs (AMD EPYC).", "Together these used 16 vCPU-minutes."]}}